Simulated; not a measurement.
{"formula": "SrPdO2", "space_group": "Cmme", "property": "band gap", "method": {"name": "HSE06, without phonons or spin–orbit coupling, but for the values that name the coupling", "program": "dft", "known_error": "We have no test on such crystals, and in our tests on nine compounds of Pd, Pt or Ir without moments, none an oxide, fluoride or chloride, HSE06 missed the measured gap by 0.3 eV on average, either way."}, "notes": ["The change that spin–orbit coupling makes to the gap is from HSE06 made self-consistent with it.", "Coordinates of k are in the reciprocal axes of the conventional cell."], "structure": {"cell": {"a": 8.045, "b": 8.151, "c": 3.453}, "sites": [["Sr", "4c", 0, 0, 0], ["Pd", "4f", 0.25, 0.25, 0.5], ["O", "4b", 0.25, 0, 0.5], ["O", "4g", 0, 0.25, 0.4468]], "relaxed_in": "r²SCAN", "starting_structure": "a calculated one from the Alexandria database"}, "values": {"band_gap_eV": 0.64, "gap_type": "indirect, but nearly direct", "valence_top_at": "zone-boundary point k = (0, 1, 0)", "conduction_bottom_at": "zone-boundary point k = (0, 0, 0.5)", "least_direct_gap_eV": 0.66, "least_direct_gap_at": "zone-boundary point k = (0, 0, 0.5)", "band_gap_with_spin_orbit_eV": 0.63, "conduction_bottom_with_spin_orbit_at": "near k = (0, 0, 0.25)", "least_direct_gap_with_spin_orbit_eV": 0.66}, "ground_state": {"method": "r²SCAN", "program": "dft", "energy_above_hull_meV_per_atom": 81, "band_gap_eV": 0.0, "magnetic_order": "none"}, "notes_on_the_results": {"notes": ["The structure was relaxed as a metal's, since r²SCAN leaves it no gap."]}, "run_times": {"this_property": ["HSE06 single point with band energies, 2 runs (8 atoms, 128 k-points): 8 s (bands at 7 k-points) and 12 s (bands at 4 k-points) on 16 vCPUs (AMD EPYC).", "HSE06 single point (8 atoms, 128 k-points): 25 s on 16 vCPUs (Intel Xeon).", "r²SCAN+SOC single point with band energies (8 atoms, 224 k-points, with a search for the band edges over many further k-points): 21 s on 16 vCPUs (Intel Xeon).", "HSE06+SOC single point with band energies, 2 runs (8 atoms, 128 k-points): 63 s (bands at 4 k-points) and 1.7 min (bands at 1 k-point) on 16 vCPUs (AMD EPYC).", "Together these used 61 vCPU-minutes."]}}